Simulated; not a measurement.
{"formula": "Mo3Ga", "space_group": "Pm-3n", "property": "relaxed structure and ground state", "method": {"name": "PBE", "program": "dft", "in_general": "The crystal is relaxed with density functional theory in a plane-wave PAW code, using PBE, a GGA functional, with spin. DFT starts from a learned potential's guess (PET-MAD or PET-OMat) where that lies near the starting structure, and from the starting structure too where the guess goes far. A few collinear magnetic orders are tried wherever a moment survives, and the relaxation keeps the starting symmetry unless such an order lowers it. All this is at 0 K, for perfectly ordered crystals, without zero-point energy, spin–orbit coupling, a Hubbard U or long-range dispersion forces."}, "structure": {"cell": {"a": 4.964}, "sites": [["Mo", "6c", 0.25, 0, 0.5], ["Ga", "2a", 0, 0, 0]], "relaxed_in": "PBE", "starting_structure": "a measured one from the Crystallography Open Database", "before_relaxation": {"space_group": "Pm-3n", "cell": {"a": 4.945}, "sites": [["Mo", "6c", 0.25, 0, 0.5], ["Ga", "2a", 0, 0, 0]]}}, "values": {"volume_Å3_per_atom": 15.29, "density_g_per_cm3": 9.71, "formation_energy_eV_per_atom": -0.161, "band_gap_eV": 0.0, "magnetic_order": "none"}, "measured": ["Measured at 300 K: a = 4.945 Å (Routledge et al., Chemistry of Materials, 2021; COD 4003990). The relaxed volume is 1.2% larger."], "notes_on_the_results": {"notes": ["Relaxed Mo₃Ga: space group Pm-3n, 8 atoms in the primitive cell, 15.29 Å³ per atom, 9.71 g/cm³", "Neighbours: Mo has 10 Mo (2 at 2.48 and 8 at 3.04 Å) and 4 Ga at 2.77 Å. Ga has 12 Mo at 2.77 Å [icosahedron].", "Formation energy: −0.161 eV per atom, from bcc Mo (space group Im-3m) and α-Ga (space group Cmce).", "Magnetism: no moments. No lower state came from starting with parallel spins.", "Band gap (PBE): none, so it is a metal. The density of states at the Fermi level, averaged over about 0.1 eV, is 0.48 per eV per atom."]}, "run_times": {"this_calculation": ["PBE single point, 5 runs (8 atoms): from 3 s (5×5×5 k-mesh, spin-polarised) to 5 s (686 k-points) on 4 vCPUs (AMD EPYC), summing to 20 s.", "PBE relaxation (8 atoms, 500 k-points, 5 steps): 5 s on 4 vCPUs (AMD EPYC).", "PBE single point with band energies (8 atoms, 500 k-points, bands at 100 k-points): 6 s on 4 vCPUs (AMD EPYC).", "Together these used 2.1 vCPU-minutes."]}}